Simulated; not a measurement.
{"formula": "BaZrO3", "space_group": "I4/mcm", "property": "self-trapping of a carrier as a small polaron", "of": {"carrier": "electron"}, "method": {"name": "r²SCAN supercell at one k-point, searched from several distortions in PBEsol, with the carrier's self-interaction avoided by taking its energy from an orbital of the distorted, neutral cell and its forces from a run with a twentieth of it", "program": "VASP 6.6.1, with our DFT code for the permittivities", "known_error": "In 34 cases in oxides and halides, of which only three were free holes, it agreed with measurement on whether a carrier traps itself."}, "notes": ["A starting distortion around a single atom was calculated for Zr, and for no other element.", "The remaining notes are on the crystal's structure and ground state.", "The gap in r²SCAN is typically 20 to 30% too narrow, by our tests."], "values": {"trapping_energy_eV": 0.0}, "structure": {"cell": {"a": 5.946, "c": 8.412}, "sites": [["Ba", "4b", 0, 0.5, 0.25], ["Zr", "4c", 0, 0, 0], ["O", "4a", 0, 0, 0.25], ["O", "8h", 0.2429, 0.7429, 0]], "relaxed_in": "r²SCAN", "starting_structure": "a calculated one from the Materials Project"}, "ground_state": {"method": "r²SCAN", "program": "our DFT code", "energy_above_hull_meV_per_atom": 0, "magnetic_order": "none"}, "notes_on_the_results": {"notes": ["The supercell has 60 atoms, and its images lie 10.3 Å apart. In that cell, at one mean-value k-point, away from Γ, VASP relaxed two starting distortions with PBEsol, in which none bound the electron, and then the likeliest of them with r²SCAN. In r²SCAN, at that k-point, the undistorted cell's lowest empty orbital is 88% on Zr and 8% on Ba, counting only what lies within spheres about the atoms, which would miss much of it if it is s-like.", "No self-trapped electron was found. From the likeliest starting structure it spread too far to count as localised in both functionals, even when the forces that it exerts on the atoms were artificially increased. So the trapping energy is given as 0. A large polaron, wider than the cell, isn't ruled out."]}, "run_times": {"this_property": ["Our DFT code, r²SCAN single point, 2 runs (10 atoms): 7 s (75 k-points) and 11 s (245 k-points) on 4 vCPUs (AMD EPYC).", "Our DFT code, r²SCAN DFPT Γ-point phonons, permittivity and Born charges with their ground state (10 atoms, 75 k-points, further k-points of its own for the field's response): 11 s on 16 vCPUs (AMD EPYC).", "pydefect, finite-size charge corrections, 2 runs: 2 to 4 s each on 4 vCPUs."]}}